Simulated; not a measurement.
{"formula": "Co13Ni2", "space_group": "P-1", "property": "orbital make-up of the electronic states", "method": {"name": "r²SCAN, with Löwdin's projections of the states", "program": "our DFT code", "known_error": "In our tests on 61 crystals, our DFT code and VASP agreed within 0.05 eV on a centre and 1 point on a share nine times in ten, but another choice of orbitals often changes a share by 10 to 60% of itself, and typically moves a centre by 0.1 eV, or by 0.3 for an early metal's d and 0.7 for a metal's p."}, "notes": ["Our DFT code projects the states on free atoms' orbitals, made orthogonal by Löwdin's method, and our own script averages over energy, so counts and shares are approximate.", "A shell's centre is the mean energy of the middle 80% of its filled states, over all its element's atoms, and its marks are the means around their 10% and 90% points. Its count includes its share of the bonds, so a formally empty shell has one too.", "Energies are from the Fermi level, and states are counted down to −12 eV. A shell may have gaps between its marks, so its centre is a mean and needn't be a level. Weight in a distant band can pull a mark far out, and the centre too.", "Densities of states are of both spins, and are converged to about 5%, except beside narrow peaks and in dips. Those at the Fermi level are averaged over about 0.1 eV, so beside a steep edge they take in its tail.", "The rest of the states lies in shells that aren't named, such as most elements' outer s, or in no orbital, as between the atoms. Most metals' empty p shells aren't projected on, so their neighbours' counts and shares take in part of that weight.", "The remaining notes are on the crystal's structure and ground state.", "r²SCAN puts the magnetic metals Cr, Fe and Co too low in energy beside many of their compounds, so one that has been made can seem unstable, most of all where that element is among its competing phases.", "r²SCAN can give a metal moments that are too large, or that the real one lacks, and can choose the wrong order."], "caution": "The crystal's structure or ground state is in some doubt; see the notes after the results.", "structure": {"cell": {"a": 4.642, "b": 6.092, "c": 6.256, "alpha": 72.1, "beta": 82.29, "gamma": 78.19}, "sites": [["Co", "1a", 0, 0, 0], ["Co", "2i", 0.1431, 0.4017, 0.6635], ["Co", "2i", 0.0674, 0.2045, 0.331], ["Co", "2i", 0.1985, 0.6027, 1.0032], ["Co", "2i", 0.3247, -0.0006, 0.6638], ["Co", "2i", 0.466, 0.398, 0.3293], ["Co", "2i", 0.3974, 0.1971, 1.0049], ["Ni", "2i", 0.2682, 0.8, 0.3334]], "relaxed_in": "r²SCAN", "starting_structure": "a calculated one from the Alexandria database"}, "values": {"filled_shells": {"Co 3d": {"electrons_per_atom": 7.7, "centre_eV": -3.29, "lower_mark_eV": -5.3, "upper_mark_eV": -1.3}, "Ni 3d": {"electrons_per_atom": 8.8, "centre_eV": -2.39, "lower_mark_eV": -4.4, "upper_mark_eV": -0.7}}, "states_at_the_fermi_level_per_eV_per_atom": 0.89, "mean_states_per_eV_per_atom_in_ranges_from_the_fermi_level": {"−1.5 to 0 eV": 0.69, "−0.3 to 0 eV": 0.81, "0 to 0.3 eV": 1.01, "0 to 1.5 eV": 1.23}, "shares_at_the_fermi_level_percent": {"Co 3d": 76, "Ni 3d": 13, "the rest": 11}, "states_at_the_fermi_level_per_eV_per_atom_of_its_element": {"Co 3d": 0.78, "Ni 3d": 0.85}}, "ground_state": {"method": "r²SCAN", "program": "our DFT code", "energy_above_hull_meV_per_atom": 22, "magnetic_order": "ferromagnetic"}, "notes_on_the_results": {"notes": ["Within 1.5 eV of the Fermi level the density of states, per eV and atom and averaged over about 0.1 eV, is highest (1.79) at +0.65 eV. It stays above half of that from +0.03 to +1.23 eV. Within 1.5 eV of the Fermi level it is lowest (0.43) at −1.20 eV.", "The remaining notes are on the crystal's structure and ground state.", "The crystal's relaxation moved far from the starting structure."]}, "run_times": {"this_property": ["Our DFT code, r²SCAN single point with density of states (15 atoms, 288 k-points, 1,980-point k-mesh for the density of states, spin-polarised): 5.8 min on 16 vCPUs (AMD EPYC)."]}}